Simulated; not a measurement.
{"formula": "CoSi2", "space_group": "Fm-3m", "property": "relaxed structure and ground state", "method": {"name": "RPBE", "program": "dft", "in_general": "The crystal is relaxed with density functional theory in a plane-wave PAW code, using RPBE, a GGA functional, with spin. DFT starts from a learned potential's guess (PET-MAD or PET-OMat) where that lies near the starting structure, and from the starting structure too where the guess goes far. A few collinear magnetic orders are tried wherever a moment survives, and the relaxation keeps the starting symmetry unless such an order lowers it. All this is at 0 K, for perfectly ordered crystals, without zero-point energy, spin–orbit coupling, a Hubbard U or long-range dispersion forces."}, "values": {"volume_Å3_per_atom": 13.05, "density_g_per_cm3": 4.88, "formation_energy_eV_per_atom": -0.416, "band_gap_eV": 0.0, "magnetic_order": "none"}, "structure": {"cell": {"a": 5.39}, "sites": [["Co", "4a", 0, 0, 0], ["Si", "8c", 0.25, 0.25, 0.25]], "relaxed_in": "RPBE", "starting_structure": "a measured one from the Crystallography Open Database", "before_relaxation": {"space_group": "Fm-3m", "cell": {"a": 5.365}, "sites": [["Co", "4a", 0, 0, 0], ["Si", "8c", 0.25, 0.25, 0.25]]}}, "measured": ["Measured at an unlisted temperature: a = 5.365 Å (Comptes Rendus Hebdomadaires des Seances de l'Academie des Sciences 231, 626, 1950; COD 1008148). The relaxed volume is 1.4% larger."], "notes_on_the_results": {"notes": ["Relaxed CoSi₂: space group Fm-3m, 3 atoms in the primitive cell, 13.05 Å³ per atom, 4.88 g/cm³", "Neighbours: Co has 8 Si at 2.33 Å [cube]. Si has 4 Co at 2.33 Å and 6 Si at 2.69 Å. The shortest Co–Co distance is 3.81 Å.", "Formation energy: −0.416 eV per atom, from ferromagnetic hcp Co (space group P6_3/mmc) and Si (space group Fd-3m).", "Magnetism: no moments. No lower state came from starting with parallel spins.", "Band gap (RPBE): none, so it is a metal. The density of states at the Fermi level, averaged over about 0.1 eV, is 0.36 per eV per atom."]}, "run_times": {"this_calculation": ["RPBE single point, 4 runs (3 atoms): from 1 s (9×9×9 k-mesh, light settings) to 3 s (6×6×6 k-mesh, spin-polarised) on 4 vCPUs, summing to 7 s.", "RPBE relaxation, 2 runs (3 atoms): 3 s (1,024 k-points, 5 steps) and 5 s (5,488 k-points, 4 steps) on 4 vCPUs (AMD EPYC).", "RPBE single point with band energies (3 atoms, 10×10×10 k-mesh, bands at 177 k-points): 1 s on 4 vCPUs (AMD EPYC).", "Together these used 64 vCPU-seconds."]}}